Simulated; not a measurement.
{"formula": "La3CS2", "space_group": "C2/c", "property": "optical response and colour of a metal", "method": {"name": "r²SCAN", "program": "dft", "known_error": "In our tests on 21 metals, its reflectance near 633 nm missed the measured one by 4 percentage points in the median, but by 19 to 28 in copper, TiN and AuAl₂, and in an earlier test by 38 in VN."}, "notes": ["The spectrum is that of independent particles, without local fields or spin–orbit coupling. The free electrons' damping isn't calculated, but taken as 0.1 eV. The transitions between bands are smeared by 0.1 eV, and their lifetimes, which would smooth peaks and dips, are left out.", "A reflectance is a flat surface's at normal incidence, and the colour is that of its mirror reflection in daylight. They and ε are means over polarisations. The film is free-standing and has that mean ε, and the sunlight is AM1.5G. The sphere is far smaller than the wavelength, and a value for a range is a mean over photon energy.", "r²SCAN misplaces the f levels of La, so the transitions from or to them are unreliable.", "The lowest plasmon is taken as the first energy at which ε₁ rises through zero with an ε₂ under 2, or under 5 if that zero is sharp. The strongest peak of energy loss can lie far higher. Over 8 eV ε₁ often grazes zero, so the plasmon can be many eV wide, and another zero could have counted. Its energy hasn't been tested against measurement."], "caution": "The crystal's structure or ground state is in some doubt; see the notes after the results.", "structure": {"cell": {"a": 13.085, "b": 5.862, "c": 8.012, "beta": 107.78}, "sites": [["La", "4e", 0, 0.0225, 0.25], ["La", "8f", 0.1456, 0.4995, 0.5729], ["C", "4e", 0, 0.4627, 0.25], ["S", "8f", 0.1716, 0.0005, 0.0858]], "relaxed_in": "r²SCAN", "starting_structure": "a calculated one from the Alexandria database"}, "values": {"unscreened_plasma_energy_of_free_electrons_eV": 3.39, "least_unscreened_plasma_energy_over_polarisations_eV": 3.25, "polarisation_of_plasmon_and_onset": "none, as they are those of the mean ε", "lowest_plasmon_eV": 11.99, "interband_onset_eV": null, "reflectance_percent": {"450 nm": 21, "550 nm": 24, "633 nm": 24, "650 nm": 24}, "permittivity_at_633_nm": {"ε1": 4.8, "ε2": 4.9}, "interband_ε2": {"0.5 eV": 7.6, "0.75 eV": 1.8, "1 eV": 1.3, "1.25 eV": 2.3, "1.5 eV": 3.4, "2 eV": 4.7, "3 eV": 4.0, "5 eV": 5.4}, "colour_CIELAB": {"L*": 56, "a*": -2, "b*": 4, "C*": 5}, "sunlight_absorbed_by_an_opaque_piece_percent": 67, "daylight_through_a_10_nm_film_percent": 60, "width_of_hyperbolic_range_eV": 0.0, "absorption_of_a_small_sphere_in_water_um2_per_um3": {"400 to 700 nm": 13, "700 to 1350 nm": 16}, "mean_interband_ε2_from_800_to_2500_nm": 2.5}, "ground_state": {"method": "r²SCAN", "program": "dft", "energy_above_hull_meV_per_atom": 31, "magnetic_order": "none"}, "notes_on_the_results": {"notes": ["The free electrons' plasma energy is 3.39 eV (3.5 along b, 3.4 at 29° from c and 3.3 at 47° from a). The mean ε₁ first rises through zero at 1.17 eV, but with an ε₂ of 2.7 that is too damped to count as a plasmon. With such a loss a zero counts only if its width is under a fifth of its energy, and this one's width is 0.31 eV. The lowest zero that is sharp, or has little loss, is the plasmon at 11.99 eV.", "Up to 8 eV, the mean ε₂ of the transitions between bands has local peaks of 5.0 at 2.3 eV and 9.2 at 6.0 eV. It is already over 1 at 0.3 eV, the lowest energy that is looked at, so no onset is given. A clear window, in which it stays under 1 just above the plasmon, is looked for only where the plasmon lies under 5 eV.", "Between 0.5 and 5 eV, a small sphere of it in water absorbs with its most prominent peak at 1.04 eV, where its cross-section for each volume is 40 μm² per μm³ and ε is −3.7 + 2.1i for the polarisation that absorbs most. The sphere's plasmon needs ε₁ near −3.5 and a small ε₂.", "From 6.18 eV to 6.87 eV, ε₁ is negative for one polarisation and positive for another, and that is the widest of several such stretches. But to count as hyperbolic it has to be larger in size than ε₂ in both, and no such range is 0.05 eV wide. Within that stretch it comes nearest at 6.68 eV, where ε is −0.89 + 7.3i nearly perpendicular to the bc plane and 3.3 + 8.2i along b.", "The remaining notes are on the crystal's structure and ground state.", "Another structure of this formula, one from Alexandria in space group Fddd, lies 23 meV per atom below the crystal."]}, "run_times": {"this_property": ["r²SCAN single point with independent-particle optics (12 atoms, 240 k-points, 120-point k-mesh for the optics, 206 bands, k·p interpolation between the k-points): 67 s on 16 vCPUs (Intel Xeon)."]}}